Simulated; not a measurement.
{"formula": "Mn3CoAsP3", "space_group": "Pm", "property": "plasma frequency and Fermi velocity", "method": {"name": "r²SCAN", "program": "The DFT code and BoltzTraP2 26.3.1", "known_error": "In our tests on 28 metals, its plasma frequencies missed the measured ones by 13% in the median and were mostly too high, most of all in the magnets Fe and FeSn, at 1.7 and 2.6 times the measured."}, "notes": ["BoltzTraP2 interpolated the bands from 738 irreducible k-points. The sums over the Fermi surface are at 300 K, without spin–orbit coupling. The plasma frequency is Drude's, unscreened. All electrons are taken to have one mean free path λ, which isn't calculated. Correlations that make electrons heavier are left out.", "These are the figures of the magnetic order that is given, and can change much with that order.", "The remaining notes are on the crystal's structure and ground state.", "r²SCAN puts the magnetic metals Cr, Fe and Co too low in energy beside many of their compounds, so one that has been made can seem unstable, most of all where that element is among its competing phases.", "r²SCAN can give a metal moments that are too large, or that the real one lacks, and can choose the wrong order."], "structure": {"cell": {"a": 5.264, "b": 3.31, "c": 5.876, "beta": 90.6}, "sites": [["Mn", "1a", 0, 0, 0], ["Mn", "1a", 0.4825, 0, 0.9097], ["Mn", "1b", 0.0007, 0.5, 0.3831], ["Co", "1b", 0.4853, 0.5, 0.4899], ["As", "1a", 0.7917, 0, 0.6165], ["P", "1a", 0.3059, 0, 0.2822], ["P", "1b", 0.1934, 0.5, 0.7686], ["P", "1b", 0.6857, 0.5, 0.1311]], "relaxed_in": "r²SCAN", "starting_structure": "a calculated one, made by putting other elements into a structure from the Materials Project or the Crystallography Open Database and relaxing it with the learned potential PET-OMat"}, "values": {"plasma_frequency_eV": 1.84, "rms_fermi_velocity_1e5_m_per_s": 2.72, "resistivity_times_mean_free_path_1e-16_ohm_m2": 42.3, "lowest_plasma_frequency_eV": 0.91, "highest_plasma_frequency_eV": 2.7, "resistivity_times_mean_free_path_along_best_axis_1e-16_ohm_m2": 20.3, "resistivity_times_mean_free_path_along_worst_axis_1e-16_ohm_m2": 153}, "ground_state": {"method": "r²SCAN", "program": "dft", "energy_above_hull_meV_per_atom": 76, "magnetic_order": "antiferromagnetic"}, "notes_on_the_results": {"notes": ["The plasma frequency is 2.70 eV along b, 1.41 at 13° from [101] and 0.91 at 7° from [10−1], with a root mean square of 1.84. On their own k-mesh, these sums have 0.22 states per eV and atom at the Fermi level.", "The resistivity times λ is 20.3 × 10⁻¹⁶ Ω m² along b, 65.9 at 13° from [101] and 153 at 6° from [10−1], with a harmonic mean of 42.3."]}, "run_times": {"this_property": ["r²SCAN single point with band energies, 6 runs (16 atoms, 440 k-points, spin-polarised): from 62 s (bands at 104 k-points) to 2.3 min (bands at 320 k-points) on 16 vCPUs (Intel Xeon), summing to 10 min.", "BoltzTraP2, band interpolation and Boltzmann transport, 3 runs (16 atoms, 12 bands): from 4 s (104 irreducible k-points) to 7 s (738 irreducible k-points) on 4 vCPUs (Intel Xeon), summing to 15 s.", "Together these used 2.8 vCPU-hours."]}}